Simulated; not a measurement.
{"material": "amorphous Sm₁O₁.₀₉N₀.₂₇ on monolayer MoSe₂", "family": "amorphous insulators on monolayer channels", "design": {"channel": "MoSe2", "host": "Sm", "guest": null, "share": 0.2, "nitrogen": 0.2}, "what": "one periodic stack of amorphous Sm₁O₁.₀₉N₀.₂₇ and monolayer MoSe₂, with two interfaces", "formula": "Mo12Sm48H8N14O55Se24", "method": "A stack is periodic, with one perfect trigonal prismatic sheet of 12 formula units between the two faces of a film of the insulator. The film was melted and quenched alone by the learned potential PET-MAD, with every mass set to 25 u, and four hydrogens on each face, which extra anions balance (two H₂O in an oxide). Restraints kept it within 21 Å, the anions apart, and each hydrogen on an anion near its face. That potential, with D3's dispersion, laid the sheet on the film and set the stack's height. Then r²SCAN+rVV10 relaxed its atoms for up to about eight steps at Γ, and r²SCAN at one other k-point lined up the sheet and the film's middle by the potentials at their atoms. The insulator's edges are medians over 6 cells of the glass alone, which PET-MAD quenched and r²SCAN relaxed. They are from PBE0 with 1/ε∞ of exact exchange, in one snapshot of PET-MAD's zero-point and 300 K vibrations. The sheet is cut from the 2H crystal, as r²SCAN+rVV10 relaxes that. Its edges are the free sheet's in HSE06, each moved as spin–orbit coupling moves r²SCAN's. The code is our DFT code, but for the crystal, the spin–orbit shifts and the glass's ε∞, which are VASP's.", "check_against_measurements": {"summary": "This method failed its check, against 20 barriers for holes by photoemission on MoS₂ and WS₂ of one or more layers. A change of insulator was 1.31 eV off (root mean square), where 0.5 was allowed and predicting no change gives 1.28. The values were 1.0 eV off, and the worst, one each of TiO₂ and ZnO, 2.5 eV. Three changes of channel on silica were 0.95 eV off, against 0.57. Six conduction edges by internal photoemission were from 0.4 eV too low to 1.4 eV too high. These figures are from before hydrogen was tethered to the anions in the melt. The channel's gap, which the barrier for electrons subtracts, is unchecked, as are the density, the permittivity and the bonds.", "properties": {}}, "known_limit": "Where our DFT code holds a lanthanide's 4f shell in the core, it uses pslibrary's PAW files with an added f projector. That projector was set by agreement with VASP, so a repeat in VASP isn't wholly independent.", "caveats": ["The barriers rest on the dipoles of the film's faces, which the potential and the assumed amount of hydrogen set, and the standard errors leave that out. The potential feels no long-range field, and nothing keeps a film unpolarised. So a stack's barriers are for the film's middle, between faces whose own can differ by 2 eV. An insulator that is grown on a sheet may meet it quite differently, and its screening of the sheet's gap isn't included.", "A stack has a gap if r²SCAN gives it over 0.3 eV at its one k-point. The others are averaged in, and the mean is unsound if they are the majority.", "The learned potential treated Sm as Y. DFT has Sm with its 4f shell in the core, so the edges leave out any 4f levels.", "By our own rule, a cell is partly crystallised if its cations' strongest Bragg peak is over half a perfect crystal's. Glassy ones have 0.15 to 0.4 of it, and some lie between.", "The hybrid's gaps of these glasses can miss those of real films by about 2 eV either way. Silica's is 9.9 eV against a measured 8.9 (Afanas'ev and Stesmans, 2000).", "The quick quench leaves defects in some films, such as molecules of water, or silicon with under four anions."], "this_stack": {"electron_barrier_ev": null, "hole_barrier_ev": null, "r2scan_gap_at_one_k_point_ev": 0.065}, "mean_of_all_stacks": {"electron_barrier_ev": null, "hole_barrier_ev": null, "percent_with_a_gap": 31.25}, "partly_crystallised": false, "strongest_bragg_peak_of_the_cations": 0.374, "closest_pair_across_without_hydrogen": {"atoms": "Se–O", "angstrom": 2.83}, "hydrogens_on_no_anion": 0, "quench_ps": 14.4, "structure_from_learned_potential": {"lattice_angstrom": [[11.46, 0.0, 0.0], [-5.73, 9.924, 0.0], [0.0, 0.0, 24.135]], "sites_fractional": [["Mo", 0.1701, 0.6763, 0.0594], ["Se", 0.8344, 0.3428, 0.99], ["Se", 0.8351, 0.3394, 0.1283], ["Mo", 0.3343, 0.0073, 0.0592], ["Se", 0.9993, 0.6744, 0.9948], ["Se", 0.0017, 0.6745, 0.1283], ["Mo", 0.1676, 0.1739, 0.0592], ["Se", 0.8354, 0.8397, 0.9905], ["Se", 0.835, 0.8436, 0.1283], ["Mo", 0.3365, 0.5115, 0.0597], ["Se", 0.0031, 0.1754, 0.9889], ["Se", 0.0021, 0.1751, 0.1258], ["Mo", 0.5033, 0.8423, 0.0589], ["Se", 0.1694, 0.5101, 0.99], ["Se", 0.1671, 0.5082, 0.126], ["Mo", 0.5028, 0.3422, 0.061], ["Se", 0.1679, 0.0075, 0.9902], ["Se", 0.1693, 0.0099, 0.128], ["Mo", 0.6686, 0.6749, 0.06], ["Se", 0.3361, 0.3432, 0.9942], ["Se", 0.3336, 0.3423, 0.1285], ["Mo", 0.836, 0.0088, 0.0579], ["Se", 0.5037, 0.6756, 0.9906], ["Se", 0.5027, 0.6767, 0.1288], ["Mo", 0.6696, 0.1747, 0.0588], ["Se", 0.3355, 0.8417, 0.99], ["Se", 0.3374, 0.8425, 0.128], ["Mo", 0.8323, 0.5055, 0.0609], ["Se", 0.5013, 0.1755, 0.9924], ["Se", 0.5018, 0.1731, 0.1272], ["Mo", 0.0019, 0.8437, 0.0604], ["Se", 0.6676, 0.507, 0.992], ["Se", 0.6676, 0.5087, 0.1299], ["Mo", 0.001, 0.3411, 0.0578], ["Se", 0.6684, 0.0082, 0.9896], ["Se", 0.6707, 0.0089, 0.127], ["Sm", 0.5483, 0.7634, 0.4592], ["Sm", 0.1129, 0.5995, 0.2825], ["Sm", 0.4047, 0.1696, 0.5301], ["Sm", 0.112, 0.8464, 0.733], ["N", 0.9564, 0.828, 0.5251], ["O", 0.3282, 0.0598, 0.4509], ["O", 0.3889, 0.6333, 0.8404], ["O", 0.3473, 0.3247, 0.8683], ["O", 0.589, 0.9773, 0.8196], ["Sm", 0.6834, 0.0866, 0.515], ["N", 0.3569, 0.0448, 0.7352], ["O", 0.1408, 0.4724, 0.7805], ["O", 0.0167, 0.3453, 0.6687], ["O", 0.1407, 0.8813, 0.64], ["O", 0.1207, 0.5639, 0.5852], ["Sm", 0.5159, 0.1262, 0.4037], ["Sm", 0.7262, 0.2308, 0.2643], ["O", 0.8782, 0.7313, 0.7582], ["O", 0.543, 0.8722, 0.5418], ["O", 0.878, 0.4533, 0.2938], ["O", 0.5951, 0.7559, 0.7361], ["O", 0.5305, 0.9414, 0.4191], ["O", 0.7121, 0.2701, 0.736], ["O", 0.6684, 0.661, 0.4767], ["O", 0.8786, 0.2307, 0.8597], ["Sm", 0.1979, 0.6343, 0.833], ["Sm", 0.6889, 0.3522, 0.5873], ["Sm", 0.7094, 0.0025, 0.3589], ["O", 0.9057, 0.8035, 0.3488], ["O", 0.6192, 0.0019, 0.2781], ["O", 0.3453, 0.7396, 0.2946], ["O", 0.8311, 0.9185, 0.8223], ["O", 0.0715, 0.0062, 0.4233], ["Sm", 0.2143, 0.4899, 0.4397], ["Sm", 0.9033, 0.7784, 0.8461], ["O", 0.5228, 0.6146, 0.6118], ["Sm", 0.2908, 0.1281, 0.8099], ["O", 0.1714, 0.8509, 0.2465], ["Sm", 0.3099, 0.4343, 0.7945], ["Sm", 0.0144, 0.9765, 0.6017], ["Sm", 0.5803, 0.8285, 0.6282], ["Sm", 0.5211, 0.2571, 0.7098], ["N", 0.1315, 0.2227, 0.5902], ["Sm", 0.8358, 0.8899, 0.7214], ["Sm", 0.7035, 0.2116, 0.8282], ["O", 0.099, 0.7279, 0.3472], ["Sm", 0.3062, 0.7319, 0.5472], ["N", 0.0074, 0.6431, 0.8628], ["O", 0.7555, 0.4285, 0.8269], ["Sm", 0.816, 0.5918, 0.3329], ["O", 0.0461, 0.0066, 0.6948], ["O", 0.6191, 0.5409, 0.3028], ["Sm", 0.1521, 0.8855, 0.4825], ["Sm", 0.7337, 0.6675, 0.5651], ["O", 0.1672, 0.2192, 0.7824], ["O", 0.7875, 0.9867, 0.4629], ["O", 0.5645, 0.4342, 0.5541], ["O", 0.3914, 0.6483, 0.3969], ["O", 0.3582, 0.5876, 0.5108], ["Sm", 0.8234, 0.5145, 0.7402], ["Sm", 0.0182, 0.6732, 0.6116], ["Sm", 0.0116, 0.3368, 0.5764], ["O", 0.5188, 0.1875, 0.2558], ["O", 0.349, 0.7666, 0.6423], ["Sm", 0.1752, 0.5645, 0.694], ["N", 0.1795, 0.7033, 0.4676], ["Sm", 0.9636, 0.1332, 0.8194], ["N", 0.8452, 0.5465, 0.5575], ["Sm", 0.2803, 0.2005, 0.4081], ["O", 0.701, 0.2019, 0.3544], ["Sm", 0.9585, 0.5455, 0.4855], ["Sm", 0.4878, 0.6444, 0.3188], ["O", 0.5808, 0.9992, 0.6752], ["Sm", 0.4579, 0.9174, 0.7505], ["O", 0.4949, 0.3057, 0.3794], ["Sm", 0.3008, 0.7838, 0.3833], ["O", 0.146, 0.4438, 0.2413], ["N", 0.9152, 0.1969, 0.2532], ["Sm", 0.4141, 0.9564, 0.263], ["O", 0.3042, 0.9369, 0.5503], ["O", 0.672, 0.4658, 0.6713], ["Sm", 0.3602, 0.9709, 0.6384], ["Sm", 0.5819, 0.4365, 0.852], ["O", 0.8151, 0.5028, 0.4147], ["Sm", 0.4527, 0.3276, 0.2923], ["O", 0.1693, 0.3026, 0.4029], ["Sm", 0.9955, 0.1612, 0.4518], ["O", 0.1105, 0.9396, 0.8202], ["O", 0.661, 0.7955, 0.3766], ["N", 0.7864, 0.2119, 0.5879], ["N", 0.7916, 0.8524, 0.6287], ["Sm", 0.5374, 0.5541, 0.6971], ["Sm", 0.3671, 0.4299, 0.5608], ["Sm", 0.6041, 0.7853, 0.8307], ["O", 0.6804, 0.6533, 0.8612], ["O", 0.219, 0.1578, 0.3142], ["Sm", 0.1206, 0.2944, 0.3122], ["N", 0.3664, 0.3228, 0.484], ["O", 0.1072, 0.4789, 0.3552], ["O", 0.4976, 0.1903, 0.8588], ["O", 0.4753, 0.1898, 0.6208], ["Sm", 0.5955, 0.4331, 0.4608], ["N", 0.6036, 0.2299, 0.4919], ["O", 0.3439, 0.9793, 0.3435], ["O", 0.2525, 0.755, 0.7613], ["Sm", 0.1198, 0.2329, 0.6898], ["Sm", 0.8972, 0.3573, 0.3819], ["Sm", 0.7916, 0.1786, 0.68], ["O", 0.9171, 0.1687, 0.3712], ["O", 0.3108, 0.4532, 0.6989], ["O", 0.3446, 0.4401, 0.2985], ["Sm", 0.853, 0.835, 0.4342], ["N", 0.9853, 0.3552, 0.4743], ["N", 0.0134, 0.6197, 0.6973], ["Sm", 0.1179, 0.9267, 0.3277], ["N", 0.4863, 0.3932, 0.7676], ["O", 0.8939, 0.1089, 0.7342], ["H", 0.2413, 0.475, 0.238], ["H", 0.1469, 0.868, 0.2104], ["H", 0.8737, 0.0977, 0.2424], ["H", 0.9685, 0.2487, 0.2191], ["H", 0.4775, 0.1565, 0.8965], ["H", 0.3135, 0.3204, 0.9053], ["H", 0.925, 0.5469, 0.8627], ["H", 0.0297, 0.6637, 0.9039]]}, "structure_after_r2scan": {"lattice_angstrom": [[11.46, 0.0, 0.0], [-5.73, 9.924, 0.0], [0.0, 0.0, 24.135]], "sites_fractional": [["Mo", 0.1894, 0.7381, 0.0574], ["Se", 0.8547, 0.403, 0.9886], ["Se", 0.8568, 0.4001, 0.1279], ["Mo", 0.3554, 0.0704, 0.0594], ["Se", 0.0169, 0.739, 0.9931], ["Se", 0.0186, 0.7343, 0.1252], ["Mo", 0.1898, 0.2364, 0.06], ["Se", 0.8552, 0.9013, 0.9898], ["Se", 0.8553, 0.9058, 0.1281], ["Mo", 0.3546, 0.5737, 0.0601], ["Se", 0.0256, 0.2366, 0.9888], ["Se", 0.0213, 0.2371, 0.1244], ["Mo", 0.5231, 0.9045, 0.0579], ["Se", 0.19, 0.5716, 0.9887], ["Se", 0.1857, 0.5726, 0.1269], ["Mo", 0.5226, 0.4057, 0.0615], ["Se", 0.1901, 0.0715, 0.9904], ["Se", 0.1907, 0.0712, 0.1296], ["Mo", 0.6899, 0.7356, 0.0599], ["Se", 0.3558, 0.4075, 0.9942], ["Se", 0.3541, 0.4056, 0.1299], ["Mo", 0.8554, 0.0699, 0.0569], ["Se", 0.5238, 0.7364, 0.9909], ["Se", 0.5235, 0.7391, 0.1283], ["Mo", 0.6898, 0.2368, 0.0582], ["Se", 0.3565, 0.9056, 0.9888], ["Se", 0.3564, 0.9026, 0.1262], ["Mo", 0.8508, 0.5646, 0.0598], ["Se", 0.5216, 0.2402, 0.9921], ["Se", 0.5234, 0.2372, 0.1275], ["Mo", 0.0226, 0.9082, 0.0601], ["Se", 0.6869, 0.5667, 0.9922], ["Se", 0.6896, 0.5704, 0.1303], ["Mo", 0.0229, 0.4041, 0.0571], ["Se", 0.6889, 0.0707, 0.9881], ["Se", 0.6898, 0.0697, 0.1263], ["Sm", 0.5373, 0.7448, 0.4552], ["Sm", 0.0942, 0.5621, 0.2697], ["Sm", 0.3944, 0.1548, 0.5303], ["Sm", 0.1002, 0.8439, 0.7419], ["N", 0.9499, 0.8257, 0.5408], ["O", 0.3213, 0.0313, 0.4534], ["O", 0.3629, 0.6096, 0.857], ["O", 0.3782, 0.3287, 0.8757], ["O", 0.5856, 0.9732, 0.835], ["Sm", 0.7011, 0.095, 0.5058], ["N", 0.3516, 0.0338, 0.7459], ["O", 0.157, 0.4346, 0.7683], ["O", 0.0055, 0.3388, 0.6712], ["O", 0.1346, 0.894, 0.6517], ["O", 0.1242, 0.5532, 0.5927], ["Sm", 0.5055, 0.0936, 0.3974], ["Sm", 0.7159, 0.1944, 0.2515], ["O", 0.8714, 0.735, 0.772], ["O", 0.5399, 0.8755, 0.5326], ["O", 0.8607, 0.4115, 0.2843], ["O", 0.5662, 0.7402, 0.7618], ["O", 0.5132, 0.902, 0.4023], ["O", 0.6979, 0.2739, 0.734], ["O", 0.6556, 0.6421, 0.4798], ["O", 0.9357, 0.265, 0.8692], ["Sm", 0.1554, 0.5617, 0.8359], ["Sm", 0.6883, 0.3444, 0.5909], ["Sm", 0.7036, 0.9605, 0.3459], ["O", 0.8765, 0.7813, 0.3251], ["O", 0.6038, 0.9538, 0.2649], ["O", 0.3227, 0.6996, 0.2874], ["O", 0.8246, 0.9216, 0.8413], ["O", 0.0535, 0.9544, 0.413], ["Sm", 0.2158, 0.4387, 0.4399], ["Sm", 0.9023, 0.7785, 0.8628], ["O", 0.5185, 0.6221, 0.6074], ["Sm", 0.3072, 0.1157, 0.8276], ["O", 0.1558, 0.806, 0.2376], ["Sm", 0.3583, 0.4487, 0.797], ["Sm", 0.0023, 0.975, 0.6168], ["Sm", 0.5863, 0.8476, 0.621], ["Sm", 0.4985, 0.2618, 0.7138], ["N", 0.1301, 0.217, 0.5991], ["Sm", 0.8127, 0.8951, 0.7413], ["Sm", 0.7452, 0.2083, 0.8266], ["O", 0.0618, 0.682, 0.3383], ["Sm", 0.3013, 0.7168, 0.5462], ["N", 0.0212, 0.6503, 0.8728], ["O", 0.7939, 0.429, 0.8313], ["Sm", 0.7975, 0.5625, 0.3173], ["O", 0.0269, 0.0131, 0.7131], ["O", 0.5998, 0.5109, 0.2826], ["Sm", 0.1291, 0.8617, 0.484], ["Sm", 0.7269, 0.6558, 0.5679], ["O", 0.2115, 0.2247, 0.7885], ["O", 0.7706, 0.9433, 0.4499], ["O", 0.5479, 0.4068, 0.5512], ["O", 0.3719, 0.6077, 0.3921], ["O", 0.35, 0.5662, 0.5106], ["Sm", 0.8097, 0.5143, 0.743], ["Sm", 0.0298, 0.6873, 0.6072], ["Sm", 0.0086, 0.3237, 0.5774], ["O", 0.5034, 0.1473, 0.2429], ["O", 0.3507, 0.7607, 0.6444], ["Sm", 0.171, 0.5673, 0.6921], ["N", 0.1544, 0.6759, 0.4685], ["Sm", 0.0025, 0.1329, 0.8333], ["N", 0.8503, 0.5377, 0.553], ["Sm", 0.2713, 0.1625, 0.3999], ["O", 0.6888, 0.1632, 0.3431], ["Sm", 0.9326, 0.5088, 0.4758], ["Sm", 0.4662, 0.6128, 0.3081], ["O", 0.5787, 0.983, 0.6877], ["Sm", 0.4513, 0.8901, 0.7636], ["O", 0.4885, 0.2846, 0.3697], ["Sm", 0.2659, 0.7354, 0.3793], ["O", 0.1182, 0.395, 0.2254], ["N", 0.8896, 0.1273, 0.2449], ["Sm", 0.3965, 0.9184, 0.2572], ["O", 0.2722, 0.9083, 0.5578], ["O", 0.6726, 0.4749, 0.6638], ["Sm", 0.3564, 0.9635, 0.6473], ["Sm", 0.6159, 0.4326, 0.8638], ["O", 0.796, 0.539, 0.4106], ["Sm", 0.4367, 0.2933, 0.2791], ["O", 0.1481, 0.2544, 0.3921], ["Sm", 0.9827, 0.1119, 0.4496], ["O", 0.1006, 0.9624, 0.8417], ["O", 0.641, 0.7425, 0.3704], ["N", 0.7749, 0.1832, 0.5889], ["N", 0.7716, 0.8303, 0.6472], ["Sm", 0.5688, 0.5892, 0.6952], ["Sm", 0.3594, 0.4169, 0.5693], ["Sm", 0.5904, 0.7789, 0.8563], ["O", 0.6792, 0.6487, 0.8824], ["O", 0.2094, 0.1264, 0.3024], ["Sm", 0.1009, 0.2495, 0.3016], ["N", 0.3328, 0.3, 0.4788], ["O", 0.0997, 0.4481, 0.347], ["O", 0.5358, 0.1907, 0.8653], ["O", 0.4712, 0.1808, 0.6231], ["Sm", 0.578, 0.4186, 0.4552], ["N", 0.6023, 0.2231, 0.4852], ["O", 0.3195, 0.9446, 0.3401], ["O", 0.2346, 0.7221, 0.7706], ["Sm", 0.1299, 0.2488, 0.7016], ["Sm", 0.8901, 0.3193, 0.3757], ["Sm", 0.7858, 0.1747, 0.6857], ["O", 0.906, 0.1373, 0.366], ["O", 0.3482, 0.4291, 0.6942], ["O", 0.3217, 0.4056, 0.2828], ["Sm", 0.8257, 0.7736, 0.4186], ["N", 0.9568, 0.3045, 0.4721], ["N", 0.0087, 0.6265, 0.697], ["Sm", 0.0955, 0.894, 0.3163], ["N", 0.5539, 0.4372, 0.7757], ["O", 0.8759, 0.1245, 0.7597], ["H", 0.2142, 0.4246, 0.2283], ["H", 0.1278, 0.8213, 0.202], ["H", 0.8402, 0.0321, 0.2292], ["H", 0.9529, 0.1859, 0.2143], ["H", 0.5137, 0.131, 0.8966], ["H", 0.3447, 0.3495, 0.9087], ["H", 0.9404, 0.5555, 0.8791], ["H", 0.0756, 0.6814, 0.9084]]}, "definitions": "The barrier for holes is the channel's valence edge less the insulator's, and that for electrons is the insulator's conduction edge less the channel's. By our own rule, the glass's valence edge passes over one filled level for every 20 anions, which in oxides usually puts it 0.2 to 0.7 eV under the highest, and with nitrogen can put it further. Its conduction edge passes over up to as many empty levels that are spread over fewer than ten atoms.", "notes_on_the_results": {"why_null": "Most of this design's stacks have no gap, so charge can cross their interfaces and pin the line-up. The mean barriers are left null, as are those of each stack with no gap."}, "run_times": ["r²SCAN and HSE06 on the channel in our DFT code, 2 runs (3 to 12 atoms): 10 to 58 s each on 16 vCPUs (AMD EPYC).", "melt, quench and vibrations of the glass with PET-MAD, 6 runs (97 atoms): 1,543 to 2,017 s each on 4 vCPUs (AMD EPYC).", "r²SCAN relaxation of the glass in our DFT code, 6 runs (97 atoms): 235 to 1,047 s each on 16 vCPUs (AMD EPYC, Intel Xeon).", "levels of the glass in our DFT code, once with HSE06 and twice with dielectric-dependent PBE0, 6 runs (97 atoms): 273 to 784 s each on 16 vCPUs (AMD EPYC, Intel Xeon).", "melt and quench of the film with PET-MAD, 16 runs (125 atoms): 688 to 2,457 s each on 4 vCPUs (AMD EPYC, Intel Xeon).", "relaxation of the sheet on the film with PET-MAD and D3, 16 runs (161 atoms): 268 to 718 s each on 4 vCPUs (AMD EPYC).", "r²SCAN+rVV10 relaxation of the stack in our DFT code, 16 runs (161 atoms): 120 to 409 s each on 16 vCPUs (AMD EPYC, Intel Xeon)."]}